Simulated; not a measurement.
{"material": "amorphous Al₀.₆Sc₀.₄O₀.₉₁N₀.₃₉ on monolayer WSe₂", "family": "amorphous insulators on monolayer channels", "design": {"channel": "WSe2", "host": "Al", "guest": "Sc", "share": 0.4, "nitrogen": 0.3}, "what": "one periodic stack of amorphous Al₀.₆Sc₀.₄O₀.₉₁N₀.₃₉ and monolayer WSe₂, with two interfaces", "formula": "Al36Sc24W12H8N24O58Se24", "method": "A stack is periodic, with one perfect trigonal prismatic sheet of 12 formula units between the two faces of a film of the insulator. The film was melted and quenched alone by the learned potential PET-MAD, with every mass set to 25 u, and four hydrogens on each face, which extra anions balance (two H₂O in an oxide). Restraints kept it within 21 Å, the anions apart, and each hydrogen on an anion near its face. That potential, with D3's dispersion, laid the sheet on the film and set the stack's height. Then r²SCAN+rVV10 relaxed its atoms for up to about eight steps at Γ, and r²SCAN at one other k-point lined up the sheet and the film's middle by the potentials at their atoms. The insulator's edges are medians over 6 cells of the glass alone, which PET-MAD quenched and r²SCAN relaxed. They are from PBE0 with 1/ε∞ of exact exchange, in one snapshot of PET-MAD's zero-point and 300 K vibrations. The sheet is cut from the 2H crystal, as r²SCAN+rVV10 relaxes that. Its edges are the free sheet's in HSE06, each moved as spin–orbit coupling moves r²SCAN's. The code is our DFT code, but for the crystal, the spin–orbit shifts and the glass's ε∞, which are VASP's.", "check_against_measurements": {"summary": "This method failed its check, against 20 barriers for holes by photoemission on MoS₂ and WS₂ of one or more layers. A change of insulator was 1.31 eV off (root mean square), where 0.5 was allowed and predicting no change gives 1.28. The values were 1.0 eV off, and the worst, one each of TiO₂ and ZnO, 2.5 eV. Three changes of channel on silica were 0.95 eV off, against 0.57. Six conduction edges by internal photoemission were from 0.4 eV too low to 1.4 eV too high. These figures are from before hydrogen was tethered to the anions in the melt. The channel's gap, which the barrier for electrons subtracts, is unchecked, as are the density, the permittivity and the bonds.", "properties": {}}, "caveats": ["The barriers rest on the dipoles of the film's faces, which the potential and the assumed amount of hydrogen set, and the standard errors leave that out. The potential feels no long-range field, and nothing keeps a film unpolarised. So a stack's barriers are for the film's middle, between faces whose own can differ by 2 eV. An insulator that is grown on a sheet may meet it quite differently, and its screening of the sheet's gap isn't included.", "A stack has a gap if r²SCAN gives it over 0.3 eV at its one k-point. The others are averaged in, and the mean is unsound if they are the majority.", "By our own rule, a cell is partly crystallised if its cations' strongest Bragg peak is over half a perfect crystal's. Glassy ones have 0.15 to 0.4 of it, and some lie between.", "The hybrid's gaps of these glasses can miss those of real films by about 2 eV either way. Silica's is 9.9 eV against a measured 8.9 (Afanas'ev and Stesmans, 2000).", "The quick quench leaves defects in some films, such as molecules of water, or silicon with under four anions."], "this_stack": {"electron_barrier_ev": 2.024, "hole_barrier_ev": 1.057, "r2scan_gap_at_one_k_point_ev": 1.776}, "mean_of_all_stacks": {"electron_barrier_ev": 1.585, "hole_barrier_ev": 1.494, "percent_with_a_gap": 100.0}, "partly_crystallised": false, "strongest_bragg_peak_of_the_cations": 0.17, "closest_pair_across_without_hydrogen": {"atoms": "Se–O", "angstrom": 3.07}, "hydrogens_on_no_anion": 0, "oxygens_with_two_or_more_hydrogens": 0, "quench_ps": 14.4, "structure_from_learned_potential": {"lattice_angstrom": [[11.424, 0.0, 0.0], [-5.712, 9.894, 0.0], [0.0, 0.0, 24.465]], "sites_fractional": [["W", 0.1844, 0.6688, 0.0737], ["Se", 0.8515, 0.3362, 0.0053], ["Se", 0.8524, 0.3349, 0.141], ["W", 0.3516, 0.0031, 0.0737], ["Se", 0.0186, 0.6684, 0.006], ["Se", 0.0191, 0.6702, 0.1422], ["W", 0.1854, 0.1688, 0.0728], ["Se", 0.8517, 0.8346, 0.0052], ["Se", 0.8518, 0.8367, 0.1415], ["W", 0.3524, 0.502, 0.0732], ["Se", 0.0183, 0.1685, 0.0045], ["Se", 0.0163, 0.167, 0.1395], ["W", 0.5193, 0.8352, 0.0736], ["Se", 0.186, 0.5033, 0.0047], ["Se", 0.1866, 0.5034, 0.1402], ["W", 0.5174, 0.3353, 0.0745], ["Se", 0.1853, 0.0017, 0.0051], ["Se", 0.1849, 0.0028, 0.1414], ["W", 0.6849, 0.67, 0.074], ["Se", 0.3528, 0.3356, 0.0054], ["Se", 0.35, 0.335, 0.1417], ["W", 0.8506, 0.0011, 0.0725], ["Se", 0.5188, 0.6688, 0.0053], ["Se", 0.5179, 0.6686, 0.1417], ["W", 0.6855, 0.1691, 0.0736], ["Se", 0.3513, 0.8351, 0.0066], ["Se", 0.3524, 0.8363, 0.1413], ["W", 0.8536, 0.5031, 0.0744], ["Se", 0.5191, 0.1702, 0.0067], ["Se", 0.5186, 0.1685, 0.142], ["W", 0.0185, 0.8356, 0.0735], ["Se", 0.6862, 0.5023, 0.0078], ["Se", 0.6853, 0.503, 0.1421], ["W", 0.0188, 0.3361, 0.0724], ["Se", 0.6844, 0.0023, 0.0051], ["Se", 0.6864, 0.003, 0.1414], ["Al", 0.3783, 0.6107, 0.6718], ["Sc", 0.303, 0.4089, 0.7604], ["O", 0.4018, 0.1853, 0.8865], ["Al", 0.2977, 0.5227, 0.5475], ["O", 0.5869, 0.5693, 0.3612], ["Sc", 0.5178, 0.9311, 0.7151], ["Al", 0.7567, 0.1216, 0.4461], ["O", 0.7259, 0.8735, 0.5834], ["O", 0.2837, 0.5795, 0.7336], ["O", 0.3036, 0.3834, 0.574], ["Al", 0.4816, 0.6451, 0.3348], ["Al", 0.5142, 0.3998, 0.3982], ["Sc", 0.2692, 0.1435, 0.8179], ["Al", 0.5773, 0.5576, 0.5177], ["N", 0.507, 0.8593, 0.7967], ["Sc", 0.0087, 0.1707, 0.7983], ["O", 0.344, 0.2762, 0.3782], ["N", 0.3123, 0.2029, 0.6415], ["N", 0.6865, 0.461, 0.7036], ["O", 0.132, 0.368, 0.8015], ["Sc", 0.6633, 0.9756, 0.5448], ["Al", 0.0892, 0.5199, 0.6285], ["N", 0.7454, 0.9689, 0.7063], ["Al", 0.6293, 0.5893, 0.7101], ["Sc", 0.0525, 0.6972, 0.825], ["Al", 0.5239, 0.5282, 0.8242], ["N", 0.5749, 0.2584, 0.5924], ["N", 0.2053, 0.5609, 0.4958], ["Al", 0.772, 0.6687, 0.3597], ["Sc", 0.0608, 0.455, 0.7524], ["O", 0.8729, 0.6377, 0.3095], ["Sc", 0.9825, 0.9117, 0.8498], ["O", 0.8397, 0.0513, 0.4875], ["N", 0.7699, 0.4349, 0.4968], ["Al", 0.7778, 0.3921, 0.4233], ["Al", 0.8345, 0.5229, 0.7482], ["O", 0.8799, 0.301, 0.4523], ["O", 0.1774, 0.1957, 0.7535], ["O", 0.0172, 0.0909, 0.6668], ["O", 0.3005, 0.83, 0.4585], ["N", 0.5977, 0.2924, 0.3934], ["N", 0.4019, 0.7168, 0.3805], ["Al", 0.5686, 0.024, 0.8348], ["O", 0.7337, 0.2041, 0.2617], ["Sc", 0.7064, 0.871, 0.7943], ["Al", 0.9716, 0.5768, 0.3523], ["Sc", 0.4167, 0.7265, 0.4676], ["O", 0.1274, 0.6454, 0.3126], ["O", 0.6733, 0.1873, 0.7074], ["O", 0.4627, 0.6163, 0.5184], ["O", 0.3704, 0.552, 0.2837], ["N", 0.76, 0.0863, 0.8298], ["O", 0.8544, 0.0302, 0.2723], ["Al", 0.1812, 0.2562, 0.3852], ["O", 0.777, 0.8043, 0.8624], ["Al", 0.1446, 0.6789, 0.4772], ["N", 0.8494, 0.8499, 0.3732], ["O", 0.741, 0.6821, 0.4912], ["N", 0.0802, 0.9077, 0.6982], ["O", 0.1092, 0.0842, 0.5471], ["N", 0.1387, 0.7056, 0.6231], ["O", 0.4555, 0.8613, 0.5404], ["O", 0.0048, 0.6237, 0.7251], ["Sc", 0.0859, 0.4171, 0.438], ["Al", 0.186, 0.1014, 0.6954], ["Al", 0.0317, 0.7396, 0.6698], ["O", 0.3289, 0.094, 0.7432], ["O", 0.8395, 0.5923, 0.4056], ["O", 0.6281, 0.6526, 0.7768], ["N", 0.04, 0.3286, 0.2493], ["Al", 0.6322, 0.1669, 0.636], ["O", 0.869, 0.4107, 0.785], ["Al", 0.6712, 0.837, 0.651], ["N", 0.4449, 0.3485, 0.7968], ["Sc", 0.794, 0.8624, 0.4573], ["N", 0.623, 0.1139, 0.4931], ["O", 0.3108, 0.8443, 0.7186], ["O", 0.8525, 0.6358, 0.8], ["Sc", 0.2698, 0.7943, 0.3703], ["O", 0.5807, 0.4981, 0.584], ["Sc", 0.5273, 0.2608, 0.7368], ["Al", 0.3955, 0.1181, 0.609], ["O", 0.6054, 0.8185, 0.3159], ["N", 0.4478, 0.4987, 0.684], ["Sc", 0.5647, 0.2751, 0.5014], ["O", 0.0986, 0.1068, 0.8582], ["O", 0.1604, 0.3936, 0.3654], ["N", 0.5961, 0.2025, 0.8086], ["O", 0.3087, 0.9715, 0.5653], ["O", 0.0809, 0.6073, 0.4118], ["O", 0.0611, 0.3882, 0.673], ["O", 0.014, 0.973, 0.4584], ["O", 0.4827, 0.0063, 0.8962], ["Al", 0.4254, 0.3922, 0.623], ["N", 0.9236, 0.461, 0.5923], ["Sc", 0.6921, 0.2093, 0.3369], ["Sc", 0.344, 0.8242, 0.6161], ["O", 0.6152, 0.8622, 0.4458], ["O", 0.9609, 0.7361, 0.889], ["Al", 0.9968, 0.6466, 0.5752], ["Al", 0.039, 0.9505, 0.3877], ["Al", 0.7657, 0.2303, 0.7787], ["Al", 0.2205, 0.9161, 0.7429], ["Sc", 0.135, 0.219, 0.6017], ["Al", 0.5673, 0.9036, 0.3748], ["N", 0.3642, 0.0998, 0.4739], ["N", 0.0265, 0.7253, 0.5075], ["Al", 0.4252, 0.9851, 0.5027], ["Al", 0.9087, 0.9188, 0.7045], ["O", 0.2694, 0.5774, 0.6121], ["O", 0.3919, 0.5611, 0.8252], ["O", 0.1526, 0.9026, 0.8114], ["O", 0.8909, 0.671, 0.6214], ["Al", 0.8652, 0.0146, 0.3426], ["Sc", 0.1905, 0.5074, 0.3011], ["Sc", 0.8737, 0.1547, 0.6738], ["Al", 0.0205, 0.1348, 0.5006], ["O", 0.5175, 0.4265, 0.4693], ["Al", 0.8641, 0.176, 0.2496], ["N", 0.7456, 0.0698, 0.3733], ["O", 0.4629, 0.9845, 0.3627], ["Sc", 0.1677, 0.9699, 0.5076], ["O", 0.7545, 0.7532, 0.6828], ["Sc", 0.8495, 0.3045, 0.5413], ["O", 0.1809, 0.9317, 0.3772], ["O", 0.912, 0.2343, 0.7475], ["O", 0.186, 0.6436, 0.8198], ["O", 0.1216, 0.258, 0.4517], ["Al", 0.3494, 0.6832, 0.797], ["Sc", 0.7337, 0.4709, 0.6168], ["Al", 0.7911, 0.6556, 0.863], ["Al", 0.5454, 0.3088, 0.849], ["O", 0.8618, 0.399, 0.3576], ["O", 0.467, 0.0267, 0.6465], ["O", 0.0505, 0.1006, 0.3574], ["Al", 0.8524, 0.6161, 0.4801], ["Sc", 0.3856, 0.1086, 0.3936], ["O", 0.0111, 0.2515, 0.5519], ["O", 0.7531, 0.1406, 0.6027], ["O", 0.919, 0.9539, 0.7773], ["N", 0.4917, 0.7878, 0.6587], ["N", 0.6286, 0.4944, 0.8765], ["H", 0.0444, 0.3833, 0.2153], ["H", 0.9035, 0.6763, 0.2738], ["H", 0.1039, 0.2934, 0.2393], ["H", 0.6713, 0.8643, 0.287], ["H", 0.6008, 0.4918, 0.9164], ["H", 0.4166, 0.1097, 0.8974], ["H", 0.7901, 0.1196, 0.8691], ["H", 0.435, 0.9187, 0.913]]}, "structure_after_r2scan": {"lattice_angstrom": [[11.424, 0.0, 0.0], [-5.712, 9.894, 0.0], [0.0, 0.0, 24.465]], "sites_fractional": [["W", 0.2326, 0.6876, 0.0737], ["Se", 0.9006, 0.3562, 0.0038], ["Se", 0.8989, 0.3555, 0.1393], ["W", 0.4009, 0.0227, 0.0722], ["Se", 0.0689, 0.6891, 0.0042], ["Se", 0.0664, 0.6894, 0.1416], ["W", 0.2345, 0.1882, 0.0711], ["Se", 0.9007, 0.8557, 0.0039], ["Se", 0.9009, 0.8564, 0.1407], ["W", 0.4009, 0.5226, 0.073], ["Se", 0.0671, 0.1887, 0.003], ["Se", 0.0684, 0.1868, 0.1389], ["W", 0.568, 0.8554, 0.0734], ["Se", 0.2344, 0.5229, 0.0044], ["Se", 0.2334, 0.5209, 0.1412], ["W", 0.5672, 0.3555, 0.0724], ["Se", 0.2335, 0.0204, 0.0033], ["Se", 0.2341, 0.0226, 0.1402], ["W", 0.7339, 0.6899, 0.0727], ["Se", 0.4012, 0.3573, 0.0039], ["Se", 0.3998, 0.3542, 0.1405], ["W", 0.9004, 0.0221, 0.0717], ["Se", 0.5669, 0.6893, 0.0045], ["Se", 0.5676, 0.6887, 0.1417], ["W", 0.7324, 0.1888, 0.0718], ["Se", 0.3994, 0.8525, 0.0061], ["Se", 0.4008, 0.8564, 0.1414], ["W", 0.9018, 0.524, 0.0724], ["Se", 0.5668, 0.1896, 0.0036], ["Se", 0.5668, 0.1889, 0.1407], ["W", 0.0672, 0.8551, 0.0723], ["Se", 0.7358, 0.5236, 0.005], ["Se", 0.734, 0.5227, 0.1408], ["W", 0.0674, 0.355, 0.0719], ["Se", 0.7324, 0.0213, 0.0039], ["Se", 0.7363, 0.0254, 0.1408], ["Al", 0.368, 0.6064, 0.6718], ["Sc", 0.2928, 0.4039, 0.7605], ["O", 0.3927, 0.1816, 0.8867], ["Al", 0.2856, 0.5192, 0.5479], ["O", 0.574, 0.5641, 0.3618], ["Sc", 0.5086, 0.927, 0.7146], ["Al", 0.7427, 0.1162, 0.4465], ["O", 0.717, 0.8698, 0.5828], ["O", 0.2744, 0.5757, 0.7338], ["O", 0.2921, 0.3805, 0.5745], ["Al", 0.4692, 0.6405, 0.3352], ["Al", 0.5005, 0.3936, 0.3982], ["Sc", 0.2585, 0.1383, 0.8179], ["Al", 0.5638, 0.5526, 0.5172], ["N", 0.4966, 0.8551, 0.7963], ["Sc", 0.9967, 0.1667, 0.7997], ["O", 0.3303, 0.2703, 0.3785], ["N", 0.3013, 0.1998, 0.6421], ["N", 0.6748, 0.4569, 0.7041], ["O", 0.1219, 0.3634, 0.8018], ["Sc", 0.6492, 0.9717, 0.5468], ["Al", 0.0773, 0.5152, 0.6278], ["N", 0.7365, 0.9655, 0.7058], ["Al", 0.6175, 0.5857, 0.7104], ["Sc", 0.0395, 0.6891, 0.8242], ["Al", 0.513, 0.5241, 0.8249], ["N", 0.5632, 0.2563, 0.5932], ["N", 0.1913, 0.5565, 0.4964], ["Al", 0.7594, 0.6635, 0.3608], ["Sc", 0.0516, 0.4513, 0.7524], ["O", 0.8608, 0.6343, 0.31], ["Sc", 0.9722, 0.9043, 0.8481], ["O", 0.8266, 0.0478, 0.4883], ["N", 0.7573, 0.4294, 0.4968], ["Al", 0.7655, 0.3877, 0.423], ["Al", 0.8234, 0.5204, 0.7489], ["O", 0.8659, 0.2961, 0.4518], ["O", 0.1671, 0.1917, 0.754], ["O", 0.0069, 0.0892, 0.6675], ["O", 0.288, 0.8253, 0.4586], ["N", 0.5847, 0.2875, 0.3933], ["N", 0.3877, 0.7119, 0.3803], ["Al", 0.5596, 0.0209, 0.8343], ["O", 0.7245, 0.2011, 0.2614], ["Sc", 0.6948, 0.8632, 0.7942], ["Al", 0.9584, 0.5712, 0.3523], ["Sc", 0.404, 0.7233, 0.4679], ["O", 0.114, 0.6392, 0.3125], ["O", 0.667, 0.1867, 0.7072], ["O", 0.4498, 0.612, 0.5179], ["O", 0.3587, 0.5479, 0.2837], ["N", 0.7503, 0.0829, 0.8294], ["O", 0.8404, 0.0205, 0.2734], ["Al", 0.168, 0.2515, 0.3856], ["O", 0.7676, 0.7994, 0.8631], ["Al", 0.1316, 0.6749, 0.4772], ["N", 0.8369, 0.8446, 0.3747], ["O", 0.727, 0.676, 0.4907], ["N", 0.0688, 0.9051, 0.6981], ["O", 0.0966, 0.0816, 0.5479], ["N", 0.1243, 0.6999, 0.6234], ["O", 0.4425, 0.8566, 0.5408], ["O", 0.9939, 0.6237, 0.7263], ["Sc", 0.0724, 0.4124, 0.4379], ["Al", 0.1748, 0.098, 0.6957], ["Al", 0.018, 0.7363, 0.6698], ["O", 0.318, 0.089, 0.7435], ["O", 0.8274, 0.5859, 0.4059], ["O", 0.6145, 0.6483, 0.7769], ["N", 0.0332, 0.3128, 0.2514], ["Al", 0.6222, 0.1655, 0.6363], ["O", 0.8607, 0.4095, 0.7854], ["Al", 0.6624, 0.8328, 0.6505], ["N", 0.4354, 0.3444, 0.7967], ["Sc", 0.781, 0.8583, 0.459], ["N", 0.6092, 0.1077, 0.4935], ["O", 0.2997, 0.8413, 0.7149], ["O", 0.8384, 0.6311, 0.8011], ["Sc", 0.2552, 0.7879, 0.3702], ["O", 0.5687, 0.4941, 0.5835], ["Sc", 0.517, 0.2571, 0.7365], ["Al", 0.3844, 0.1143, 0.6097], ["O", 0.5925, 0.8137, 0.3164], ["N", 0.4366, 0.4934, 0.6841], ["Sc", 0.5521, 0.2705, 0.5019], ["O", 0.0875, 0.0995, 0.858], ["O", 0.1488, 0.3897, 0.3653], ["N", 0.5868, 0.1993, 0.8084], ["O", 0.2971, 0.9679, 0.5662], ["O", 0.0692, 0.6033, 0.4117], ["O", 0.052, 0.3845, 0.6726], ["O", 0.002, 0.9706, 0.4593], ["O", 0.4704, 0.9992, 0.8953], ["Al", 0.4141, 0.3874, 0.6229], ["N", 0.91, 0.4565, 0.5929], ["Sc", 0.6765, 0.2029, 0.3368], ["Sc", 0.3289, 0.8187, 0.6181], ["O", 0.6031, 0.8573, 0.4449], ["O", 0.9513, 0.7282, 0.8898], ["Al", 0.9839, 0.6424, 0.5752], ["Al", 0.0263, 0.946, 0.3889], ["Al", 0.7567, 0.2291, 0.7788], ["Al", 0.2094, 0.9106, 0.7421], ["Sc", 0.1229, 0.2172, 0.6024], ["Al", 0.5545, 0.8988, 0.3749], ["N", 0.3514, 0.0945, 0.4746], ["N", 0.0135, 0.7214, 0.5075], ["Al", 0.4121, 0.9799, 0.5037], ["Al", 0.8983, 0.9177, 0.7043], ["O", 0.2587, 0.5757, 0.6124], ["O", 0.3804, 0.5558, 0.8263], ["O", 0.1409, 0.8953, 0.8107], ["O", 0.8778, 0.6672, 0.6211], ["Al", 0.8512, 0.007, 0.3439], ["Sc", 0.1788, 0.5026, 0.3007], ["Sc", 0.862, 0.1533, 0.6743], ["Al", 0.0079, 0.1311, 0.5009], ["O", 0.5035, 0.4202, 0.4692], ["Al", 0.8528, 0.1691, 0.2537], ["N", 0.733, 0.0659, 0.3734], ["O", 0.4509, 0.98, 0.3627], ["Sc", 0.1548, 0.9661, 0.5086], ["O", 0.7444, 0.7496, 0.6837], ["Sc", 0.838, 0.3006, 0.5413], ["O", 0.1683, 0.9274, 0.378], ["O", 0.903, 0.2325, 0.7481], ["O", 0.1753, 0.6383, 0.8185], ["O", 0.1088, 0.2543, 0.452], ["Al", 0.3396, 0.6776, 0.7974], ["Sc", 0.7226, 0.4681, 0.6168], ["Al", 0.7809, 0.6505, 0.8651], ["Al", 0.5355, 0.3049, 0.8489], ["O", 0.8492, 0.3933, 0.3573], ["O", 0.4588, 0.025, 0.6469], ["O", 0.037, 0.0958, 0.3582], ["Al", 0.839, 0.6107, 0.4803], ["Sc", 0.3717, 0.1027, 0.3941], ["O", 0.999, 0.2491, 0.5517], ["O", 0.7415, 0.1376, 0.6031], ["O", 0.9078, 0.9505, 0.7772], ["N", 0.4829, 0.7838, 0.6584], ["N", 0.6173, 0.4899, 0.8778], ["H", 0.0518, 0.3564, 0.2137], ["H", 0.8915, 0.6746, 0.2747], ["H", 0.0912, 0.2676, 0.2525], ["H", 0.6575, 0.8601, 0.2872], ["H", 0.5844, 0.4846, 0.9169], ["H", 0.4065, 0.1054, 0.8971], ["H", 0.7786, 0.1135, 0.8691], ["H", 0.4138, 0.9068, 0.9065]]}, "definitions": "The barrier for holes is the channel's valence edge less the insulator's, and that for electrons is the insulator's conduction edge less the channel's. By our own rule, the glass's valence edge passes over one filled level for every 20 anions, which in oxides usually puts it 0.2 to 0.7 eV under the highest, and with nitrogen can put it further. Its conduction edge passes over up to as many empty levels that are spread over fewer than ten atoms.", "run_times": ["r²SCAN and HSE06 on the channel in our DFT code, 2 runs (3 to 12 atoms): 24 to 45 s each on 16 vCPUs (AMD EPYC, Intel Xeon).", "melt, quench and vibrations of the glass with PET-MAD, 6 runs (120 atoms): 2,406 to 2,623 s each on 4 vCPUs (AMD EPYC).", "r²SCAN relaxation of the glass in our DFT code, 6 runs (120 atoms): 150 to 354 s each on 16 vCPUs (AMD EPYC).", "levels of the glass in our DFT code, once with HSE06 and twice with dielectric-dependent PBE0, 6 runs (120 atoms): 215 to 368 s each on 16 vCPUs (AMD EPYC, Intel Xeon).", "melt and quench of the film with PET-MAD, 16 runs (150 atoms): 1,250 to 2,654 s each on 4 vCPUs (AMD EPYC, Intel Xeon).", "relaxation of the sheet on the film with PET-MAD and D3, 16 runs (186 atoms): 527 to 788 s each on 4 vCPUs (AMD EPYC).", "r²SCAN+rVV10 relaxation of the stack in our DFT code, 16 runs (186 atoms): 102 to 157 s each on 16 vCPUs (AMD EPYC)."]}